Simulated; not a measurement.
{"formula": "Ba3Zr2O7", "space_group": "I4/mmm", "property": "refractive index and optical absorption", "method": {"name": "r²SCAN by independent particles, moved to HSE06's gap, without excitons, local fields, phonons or spin–orbit coupling", "program": "dft", "known_error": "In our tests on 54 crystals with direct gaps over 1.2 eV, it missed the refractive index measured below the gap by 3% on average, while Abbe numbers were about a quarter too high, and absorption near the edge was often only half the measured."}, "notes": ["The remaining notes are on the crystal's structure and ground state.", "The gap in r²SCAN is typically 20 to 30% too narrow, by our tests."], "values": {"refractive_index_at_long_wavelengths": 2.0, "electronic_permittivity": 4.0, "refractive_index_at_589_nm": 2.04, "refractive_index_at_589_nm_by_polarisation": {"across c": 2.03, "along c": 2.06}, "birefringence_at_long_wavelengths": 0.03, "birefringence_at_589_nm": 0.033, "abbe_number": 37, "onset_of_direct_absorption_at_1_per_μm_eV": 5.19, "onset_above_band_gap_eV": 0.5, "onset_of_direct_absorption_at_10_per_μm_eV": 5.62, "direct_absorption_at_589_nm_per_μm": 0, "efficiency_of_an_ideal_solar_cell_0.5_μm_thick_by_direct_absorption_percent": 0.0}, "structure": {"cell": {"a": 4.203, "c": 21.854}, "sites": [["Ba", "2a", 0, 0, 0], ["Ba", "4e", 0, 0, 0.186], ["Zr", "4e", 0, 0, 0.4027], ["O", "2b", 0, 0, 0.5], ["O", "4e", 0, 0, 0.307], ["O", "8g", 0, 0.5, 0.0962]], "relaxed_in": "r²SCAN", "starting_structure": "a calculated one from the Materials Project"}, "ground_state": {"method": "r²SCAN", "program": "dft", "energy_above_hull_meV_per_atom": 0, "magnetic_order": "none"}, "notes_on_the_results": {"notes": ["Every transition is moved up by 1.02 eV, which makes the least direct gap 4.85 eV, as in HSE06. The band gap in HSE06 is 4.69 eV, and without phonons nothing is absorbed between the two.", "The transition across r²SCAN's least direct gap, at Γ, is forbidden or nearly so: its Kane energy 2|p|²/m is under 0.01 eV. The first transition at that point whose mean Kane energy is 1 eV or more lies 0.45 eV higher.", "Direct absorption that is under 1 per μm, but can still matter in a thick piece, begins at the least direct gap of 4.85 eV.", "Some polarisation reaches 1 per μm at 5.16 eV, and at 5.36 eV all of them do, a spread of 0.20 eV. By axis, it is first reached at 5.16 eV across c and 5.36 eV along c.", "Up to 12 eV, the mean ε₂, smoothed, has peaks of 5.6 at 7.4 eV, 5.4 at 9.6 eV and 5.8 at 11.0 eV.", "The onsets share the error of HSE06's gap. In our tests on crystals other than halides to which it gave 4 to 6 eV, HSE06 missed 14 measured band gaps by 0.4 eV on average, nearly always too narrow, and 28 edges of absorption by as much, either way."]}, "run_times": {"this_property": ["HSE06 single point with band energies (12 atoms, 25 k-points, bands at 5 k-points): 26 s on 16 vCPUs (AMD EPYC).", "r²SCAN single point with independent-particle optics, 2 runs (12 atoms, 100 k-points): 12 s (1 k-point for the optics, 48 empty bands) and 3.6 min (65 empty bands) on 4 vCPUs (AMD EPYC).", "Together these used 22 vCPU-minutes."]}}